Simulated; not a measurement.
{"formula": "NaPbInCl4", "space_group": "P2_1/m", "property": "Bader charges", "method": {"name": "r²SCAN+rVV10, with Bader's analysis of the density", "program": "our DFT code", "known_error": "In our tests on over 100 crystals, our DFT code's and VASP's mean charges of an element differed by 0.01 e in the median, and by about 0.3 e at most, in perchlorates, where our DFT code's match a calculation with all the electrons."}, "notes": ["Sites are numbered by element in the order of the structure's list, and are given only where an element's atoms differ by 0.05 e or more.", "A Bader charge is not an oxidation state: in a salt it's usually smaller, and in an alloy it also counts how the atoms share the space.", "Our own script averages the atoms' charges, and gives any maximum of the density on a bond between two like atoms of a non-metal or metalloid to those atoms.", "The values leave out spin–orbit coupling.", "The remaining notes are on the crystal's structure and ground state.", "Without spin–orbit coupling, the gap in r²SCAN+rVV10 of a halide of Tl or Pb is typically about 10% too narrow.", "With spin–orbit coupling a gap in r²SCAN+rVV10 is usually too narrow, so it needn't be nearer the real one than the gap without."], "caution": "The crystal's structure or ground state is in some doubt; see the notes after the results.", "values": {"mean_charges_e": {"Na": 0.87, "Pb": 1.33, "In": 0.78, "Cl": -0.75}, "charges_of_unlike_sites_e": {"Cl1": -0.78, "Cl2": -0.76, "Cl3": -0.72}, "mean_basin_volumes_Å3": {"Na": 9.7, "Pb": 24.4, "In": 33.9, "Cl": 33.1}}, "structure": {"cell": {"a": 7.219, "b": 6.81, "c": 8.823, "beta": 112.41}, "sites": [["Na", "2e", 0.2717, 0.25, 0.2162], ["Pb", "2e", 0.7139, 0.25, 0.0499], ["In", "2e", 0.7858, 0.25, 0.5522], ["Cl", "2e", 1.0336, 0.25, 0.9041], ["Cl", "2e", 1.0524, 0.25, 0.3904], ["Cl", "4f", 0.5407, -0.0076, 0.2151]], "relaxed_in": "r²SCAN+rVV10", "starting_structure": "a calculated one from the Alexandria database"}, "ground_state": {"method": "r²SCAN+rVV10", "program": "our DFT code", "energy_above_hull_meV_per_atom": 120, "magnetic_order": "none"}, "notes_on_the_results": {"notes": ["The remaining notes are on the crystal's structure and ground state.", "The crystal's relaxation moved far from the starting structure."]}, "run_times": {"this_property": ["Our DFT code, r²SCAN+rVV10 single point with Bader charges (14 atoms, 100 k-points): 19 s on 16 vCPUs (Intel Xeon)."]}}